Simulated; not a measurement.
{"material": "amorphous SiO₂/largely crystalline HfO₂ with an oxide layer of 50% Al and 50% Ti, at 3.6×10¹⁴ cations/cm²", "family": "thinner and thicker dipole layers between amorphous silica and largely crystalline hafnia", "design": {"dopant": "Al", "codopant": "Ti", "share": 50, "cations": 4}, "added_cations_1e14_per_cm2": {"Al": 1.81, "Ti": 1.81}, "method": "Learned potentials made this structure. NEP89 quenched the two films, and PET-MAD relaxed them, and then, with every mass set to 25 u, melted the middle of the stack at 5000 K, held it at 3200 K for 4.5 ps, cooled it to 1400 K in 9 ps and then to 100 K, and relaxed it. r²SCAN at 500 eV (PAW, Γ point, dipole correction) then relaxed it for up to 12 steps, towards 0.12 eV/Å. Atoms tagged 0 stayed where the potentials put them, and those tagged 2 moved as one body. The undoped stacks' and crystalline oxides' values were calculated beforehand in the DFT code, with the same PAW files. A threshold shift is the vacuum step of a blank, which is the same stack with a layer of HfO₂, less this stack's. The blank's layer has as many cations as this one. What HSE06 adds to the blank is taken from a blank with eight. No cell was tested for whether bonds still join the silica to the hafnia.", "check_against_measurements": "At this dose the method failed its check. With La, Al and Y, mean shifts from the blank were 0.165 V off, where predicting no shift gives 0.166, though the three came out in the measured order. From the stack with no layer, which wasn't the check's zero, they were 0.05 V off. The measured values were interpolated or scaled from other doses, and the other elements and quantities are unchecked at this one. Measured with Al alone, in other stacks: +40 mV for each 10¹⁴/cm² (Suarez-Segovia et al., IEEE Electron Device Letters), and +0.12 V for 0.56 nm of its oxide (Zheng et al., IEEE Transactions on Electron Devices, 2022). Measured with Ti alone, in other stacks: about +0.25 V for 1 nm of its oxide (Maeng et al., Applied Physics Letters 96, 082905, 2010).", "limits": "There is no silicon channel, gate metal or fixed charge, and the layer was put at the interface by hand. The potentials have no explicit long-range electrostatics. PET-MAD's energies favour large dipoles more than r²SCAN's do, so it probably exaggerates differences between layers. The slab's free faces can set its gap. The melt's height is fixed by an assumed volume for each oxide, which the added thickness mostly repeats.", "note": "This is one small glass. Its step scatters from glass to glass by 0.6 to 1.2 V, depending on the layer, so only the mean of many is a prediction. A state's shares are as the DFT code divides it among the atoms, and another division would give other shares.", "zero_of_the_shifts": "The blank only adds HfO₂ to HfO₂, which should shift nothing, yet its vacuum step lies 0.21 ± 0.05 V from that of the stack with no layer, for an unknown cause. So the zero of these shifts is unsure by about that much, and those from the blank were mostly more negative than the measured ones.", "threshold_shift_of_all_cells_V": {"mean": 0.027, "standard_error": 0.071, "cells": 127, "mean_from_the_stack_with_no_layer": 0.244}, "r2SCAN": {"vacuum_step_hafnia_less_silica_eV": -2.37, "slab_gap_eV": 3.279, "highest_filled_state_shares": {"O": 0.96, "Si": 0.04, "Hf": 0.0, "Al": 0.0, "Ti": 0.0}, "lowest_empty_state_shares": {"O": 0.19, "Si": 0.0, "Hf": 0.05, "Al": 0.0, "Ti": 0.76}, "threshold_shift_V": 1.706, "largest_force_left_eV_per_angstrom": 0.064, "dopants": {"Al": {"effective_coordination_number": 4.4, "oxygen_bond_angstrom": 1.796, "share_of_its_oxygens_on_Si": 0.22, "share_of_its_oxygens_on_Hf": 0.67}, "Ti": {"effective_coordination_number": 4.2, "oxygen_bond_angstrom": 1.878, "share_of_its_oxygens_on_Si": 0.2, "share_of_its_oxygens_on_Hf": 0.7}}, "Si_O_Si_bridges": 41, "oxygens_on_one_Si": 14, "O_O_bonds": 0}, "structure_from_the_learned_potentials": {"cell_angstrom": [10.5, 10.5, 28.0], "elements": "O O O O O O O O O Si O O Si Si O Si Si Si O O O O O O O Si O O O O O Si O O O O O O O O O O Si Si Si O Si O O O Si O O O Si Si O O Si Si Si O Si O Si Si O O Si O Si Si O Hf O O Hf Hf Hf O O Hf Hf O O O O Hf O O O O Hf Hf Hf Hf Hf O O O O Hf Hf O O O Hf O Hf O O O Hf Hf O O Hf O O Hf O Hf O O O Hf Hf O O O O O O Hf O O O O O O O O O O Al O Al O Ti O O Ti O O O", "tags": "01101110110101000101001000100111001000011100110111111101000100000100111121112212122111121122111111222112222212221121222222121221111122122212111111111111111", "positions_angstrom": [[2.528, 2.356, 8.022], [4.435, 8.766, 12.996], [7.831, 8.225, 10.142], [9.384, 2.866, 5.749], [5.263, 2.165, 13.388], [2.751, 2.3, 12.722], [3.609, 3.639, 14.939], [5.701, 1.542, 8.407], [4.058, 2.202, 10.391], [2.806, 6.868, 9.915], [9.777, 0.232, 6.018], [1.814, 5.72, 10.473], [1.121, 2.605, 8.796], [1.588, 7.737, 14.755], [4.651, 5.591, 5.479], [5.046, 5.304, 8.633], [5.757, 1.38, 6.794], [8.769, 9.61, 9.919], [10.267, 6.33, 7.834], [5.754, 6.902, 14.428], [6.161, 8.542, 8.136], [0.676, 4.146, 8.639], [2.992, 6.969, 14.405], [8.3, 8.687, 6.467], [2.06, 7.514, 8.62], [2.782, 2.344, 6.403], [8.766, 0.272, 16.964], [6.246, 7.569, 5.694], [6.214, 5.723, 7.602], [7.374, 10.482, 9.697], [2.891, 8.019, 11.038], [2.791, 1.662, 11.215], [2.756, 3.814, 5.715], [6.211, 10.37, 6.32], [6.548, 2.185, 11.063], [10.495, 1.789, 7.954], [9.468, 9.701, 8.473], [2.093, 6.323, 6.31], [4.251, 1.66, 6.181], [5.17, 9.221, 10.521], [1.459, 2.062, 10.319], [0.013, 7.267, 11.617], [6.706, 8.83, 6.64], [8.045, 3.649, 6.335], [4.412, 7.811, 14.308], [9.037, 2.935, 16.662], [3.29, 5.213, 6.298], [10.322, 4.194, 15.115], [9.747, 9.934, 11.141], [4.372, 6.402, 9.651], [3.892, 9.178, 11.521], [5.65, 4.025, 9.422], [6.997, 0.226, 12.838], [0.309, 4.763, 12.373], [1.117, 7.121, 7.348], [7.87, 9.792, 13.82], [1.428, 1.684, 5.754], [7.371, 4.934, 5.507], [9.78, 4.975, 8.601], [3.769, 2.273, 14.01], [6.162, 5.963, 5.996], [6.855, 2.518, 6.359], [9.676, 9.382, 6.902], [8.59, 4.231, 7.775], [10.389, 1.69, 6.322], [6.499, 9.081, 9.64], [3.717, 4.89, 7.828], [0.492, 8.458, 6.657], [6.671, 1.831, 12.654], [9.551, 5.325, 10.146], [5.534, 2.444, 9.795], [0.306, 5.762, 11.132], [3.451, 9.152, 22.521], [5.365, 1.703, 18.457], [10.293, 5.559, 18.554], [6.971, 9.337, 15.106], [1.702, 2.752, 22.091], [1.702, 8.001, 22.088], [1.574, 1.543, 18.422], [6.954, 6.711, 22.457], [10.466, 2.824, 18.715], [3.451, 5.337, 20.99], [5.202, 8.0, 22.089], [4.373, 3.174, 17.687], [8.257, 8.225, 13.309], [7.865, 2.599, 13.468], [6.983, 2.978, 18.311], [10.455, 0.087, 20.99], [8.753, 8.187, 16.609], [1.939, 3.03, 17.109], [10.45, 3.902, 22.514], [5.201, 9.467, 20.701], [10.398, 9.481, 17.142], [3.506, 10.25, 16.478], [5.001, 6.868, 18.433], [7.08, 9.692, 17.079], [0.24, 4.123, 17.079], [6.922, 5.59, 18.881], [10.453, 6.713, 22.457], [3.453, 1.462, 22.463], [1.702, 4.216, 20.699], [7.641, 7.022, 14.918], [10.268, 8.854, 12.735], [8.704, 9.471, 20.697], [1.704, 1.489, 20.509], [8.705, 6.742, 20.503], [8.702, 2.75, 22.084], [10.453, 9.154, 22.515], [8.715, 1.82, 18.34], [6.949, 3.9, 22.51], [5.199, 1.488, 20.503], [6.953, 1.461, 22.454], [8.626, 6.857, 18.282], [1.804, 6.949, 18.251], [5.202, 6.739, 20.505], [8.007, 5.769, 16.666], [5.2, 2.75, 22.084], [8.701, 4.219, 20.696], [8.708, 1.491, 20.501], [10.451, 5.336, 20.989], [1.704, 6.738, 20.505], [6.952, 0.084, 20.988], [9.385, 10.254, 14.074], [3.452, 3.903, 22.516], [0.218, 6.942, 14.375], [6.951, 5.336, 20.988], [3.452, 0.085, 20.994], [1.42, 8.161, 16.35], [3.373, 5.653, 18.933], [8.413, 5.42, 14.018], [5.096, 5.519, 16.942], [1.904, 5.516, 16.799], [1.705, 9.465, 20.697], [8.703, 8.003, 22.085], [10.441, 0.27, 18.848], [3.452, 6.711, 22.46], [10.452, 1.461, 22.46], [5.2, 4.217, 20.694], [3.458, 0.645, 18.682], [6.952, 9.152, 22.514], [3.454, 8.14, 18.175], [10.49, 8.075, 18.54], [6.706, 8.08, 18.191], [4.336, 8.71, 15.651], [6.682, 4.557, 17.312], [3.483, 1.018, 15.012], [10.221, 5.351, 13.844], [3.041, 0.057, 11.444], [8.275, 3.613, 14.934], [7.046, 0.397, 18.873], [5.41, 0.375, 16.927], [3.474, 4.31, 16.608], [6.727, 3.733, 15.714], [1.456, 9.056, 13.826], [1.52, 0.217, 16.875]]}, "structure_after_r2SCAN": {"cell_angstrom": [10.5, 10.5, 28.0], "elements": "O O O O O O O O O Si O O Si Si O Si Si Si O O O O O O O Si O O O O O Si O O O O O O O O O O Si Si Si O Si O O O Si O O O Si Si O O Si Si Si O Si O Si Si O O Si O Si Si O Hf O O Hf Hf Hf O O Hf Hf O O O O Hf O O O O Hf Hf Hf Hf Hf O O O O Hf Hf O O O Hf O Hf O O O Hf Hf O O Hf O O Hf O Hf O O O Hf Hf O O O O O O Hf O O O O O O O O O O Al O Al O Ti O O Ti O O O", "tags": "01101110110101000101001000100111001000011100110111111101000100000100111121112212122111121122111111222112222212221121222222121221111122122212111111111111111", "positions_angstrom": [[2.528, 2.356, 8.022], [4.263, 8.958, 13.063], [7.826, 8.286, 10.16], [9.384, 2.866, 5.749], [5.052, 1.966, 13.45], [2.605, 2.303, 12.631], [3.287, 3.543, 14.898], [5.701, 1.542, 8.407], [3.937, 2.277, 10.306], [2.825, 6.873, 9.901], [9.777, 0.232, 6.018], [1.838, 5.715, 10.455], [1.121, 2.605, 8.796], [1.373, 7.894, 14.556], [4.651, 5.591, 5.479], [5.046, 5.304, 8.633], [5.757, 1.38, 6.794], [8.713, 9.687, 9.877], [10.267, 6.33, 7.834], [5.48, 6.948, 14.3], [6.161, 8.542, 8.136], [0.676, 4.146, 8.639], [2.796, 7.131, 14.387], [8.3, 8.687, 6.467], [2.06, 7.514, 8.62], [2.782, 2.344, 6.403], [8.015, 0.438, 16.665], [6.246, 7.569, 5.694], [6.214, 5.723, 7.602], [7.316, 10.516, 9.635], [2.909, 8.003, 11.045], [2.713, 1.671, 11.143], [2.756, 3.814, 5.715], [6.211, 10.37, 6.32], [6.356, 2.176, 11.056], [10.495, 1.789, 7.954], [9.468, 9.701, 8.473], [2.093, 6.323, 6.31], [4.251, 1.66, 6.181], [5.182, 9.21, 10.582], [1.36, 2.039, 10.302], [-0.0, 7.342, 11.433], [6.706, 8.83, 6.64], [8.045, 3.649, 6.335], [4.227, 7.956, 14.336], [8.494, 3.109, 16.427], [3.29, 5.213, 6.298], [9.877, 4.376, 14.976], [9.651, 10.086, 11.118], [4.387, 6.416, 9.642], [3.846, 9.216, 11.512], [5.64, 4.03, 9.414], [7.127, 0.389, 12.751], [0.299, 4.894, 12.381], [1.117, 7.121, 7.348], [7.76, 9.878, 13.8], [1.428, 1.684, 5.754], [7.371, 4.934, 5.507], [9.78, 4.975, 8.601], [3.5, 2.163, 13.982], [6.162, 5.963, 5.996], [6.855, 2.518, 6.359], [9.676, 9.382, 6.902], [8.59, 4.231, 7.775], [10.389, 1.69, 6.322], [6.473, 9.093, 9.639], [3.717, 4.89, 7.828], [0.492, 8.458, 6.657], [6.463, 1.877, 12.632], [9.549, 5.318, 10.145], [5.431, 2.46, 9.748], [0.325, 5.794, 11.072], [2.816, 9.43, 22.219], [4.737, 1.946, 18.179], [9.748, 5.841, 18.42], [6.579, 9.444, 14.81], [1.066, 3.03, 21.788], [1.067, 8.279, 21.786], [0.928, 1.772, 18.121], [6.318, 6.989, 22.155], [9.832, 3.058, 18.497], [2.816, 5.615, 20.688], [4.567, 8.278, 21.787], [3.615, 3.436, 17.676], [8.107, 8.38, 13.145], [7.583, 2.804, 13.352], [6.342, 3.189, 17.96], [9.82, 0.365, 20.688], [8.204, 8.289, 16.294], [1.292, 3.276, 16.855], [9.814, 4.18, 22.212], [4.565, 9.745, 20.399], [9.735, 9.799, 16.6], [2.846, 10.204, 16.451], [4.431, 7.106, 18.104], [6.3, 9.86, 16.759], [-0.369, 4.388, 16.941], [6.312, 5.832, 18.57], [9.817, 6.991, 22.155], [2.818, 1.74, 22.161], [1.067, 4.494, 20.397], [7.357, 7.151, 14.696], [10.11, 8.844, 12.561], [8.069, 9.749, 20.395], [1.069, 1.767, 20.207], [8.07, 7.02, 20.201], [8.066, 3.028, 21.781], [9.818, 9.432, 22.212], [8.088, 1.983, 18.05], [6.314, 4.178, 22.208], [4.563, 1.766, 20.201], [6.318, 1.739, 22.152], [8.084, 7.124, 18.013], [1.212, 7.242, 17.988], [4.566, 7.017, 20.203], [7.635, 5.86, 16.452], [4.565, 3.028, 21.782], [8.066, 4.497, 20.394], [8.072, 1.769, 20.199], [9.816, 5.614, 20.686], [1.069, 7.016, 20.203], [6.317, 0.362, 20.686], [9.261, 10.116, 14.421], [2.817, 4.181, 22.214], [-0.013, 7.105, 14.217], [6.316, 5.614, 20.686], [2.817, 0.363, 20.692], [1.197, 8.524, 16.067], [2.787, 5.955, 18.645], [8.156, 5.629, 13.726], [4.513, 5.663, 16.69], [1.3, 5.776, 16.572], [1.07, 9.743, 20.395], [8.068, 8.281, 21.783], [9.765, 0.534, 18.488], [2.816, 6.989, 22.158], [9.817, 1.739, 22.158], [4.564, 4.495, 20.392], [2.8, 0.801, 18.408], [6.317, 9.43, 22.212], [2.88, 8.46, 18.002], [9.934, 8.355, 18.056], [6.183, 8.296, 17.976], [4.249, 8.741, 15.789], [6.141, 4.785, 17.022], [3.006, 0.905, 14.878], [9.954, 5.503, 13.702], [3.008, 0.079, 11.314], [7.85, 3.887, 14.755], [6.401, 0.623, 18.595], [4.734, 0.593, 16.71], [2.885, 4.466, 16.409], [6.235, 4.041, 15.395], [1.319, 9.13, 13.517], [0.912, 0.466, 16.579]]}, "run_times": ["melt and quench of 2 cells with the learned potential PET-MAD, 64 runs (155 atoms): 1,878 to 4,129 s each on 4 vCPUs (AMD EPYC, Intel Xeon).", "r²SCAN relaxation, 128 runs (155 atoms): 105 to 705 s each on 16 vCPUs (AMD EPYC, Intel Xeon).", "HSE06 single point, 4 runs (155 atoms): 358 to 824 s each on 16 vCPUs (AMD EPYC, Intel Xeon)."]}